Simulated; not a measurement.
{"formula": "ScSeS", "space_group": "P2_1", "property": "Seebeck coefficient against doping and temperature", "of": {"carriers": "holes"}, "method": {"name": "Boltzmann equation at a constant relaxation time, on HSE06's bands with spin–orbit coupling, as our own script fitted them to its levels and r²SCAN's", "program": "The DFT code and BoltzTraP2 26.3.1", "known_error": "In our tests on five undoped semimetals at 300 K, it had the wrong sign in two, and missed the measured coefficients by 8 to 79 μV/K, while it gave another, Fe₂VAl, a false gap of about 1 eV. In later tests with the DFT code on ScAs and WSi₂, whose bands overlap by over 1 eV, it had the right signs, and missed their small coefficients by up to 7 μV/K. In our tests on 16 doped crystals with gaps under 1 eV in r²SCAN, it missed 66 measured coefficients by 20 μV/K in the median, and nine in ten by under 70."}, "notes": ["BoltzTraP2 interpolated the bands from 497 k-points that symmetry leaves distinct, and misses further points near the edges by about 439 meV.", "Each mass is that of one parabolic band with as many holes and the same conductivity or Seebeck coefficient. Those are of the holes alone, and count the undoped crystal's own among them. The Seebeck mass is null where no such band was found.", "While one sign of carrier conducts, the coefficient depends on how the relaxation time changes with energy, and not on its length. The second set of values has scattering in proportion to the density of states, which in doped crystals missed measurements by more, nearly always falling short, and sometimes had the wrong sign. Among undoped semimetals it had the measured sign in CoSi, NbP, NbAs, TaAs and ScAs, but on r²SCAN's bands not in Fe₂VAl.", "Doping only moves the Fermi level in the static crystal's bands, which is crude at 10²¹ per cm³. Phonon drag and polarons are left out, and whether the crystal can be so doped or so heated isn't calculated."], "caution": "Some of these results are doubtful; see the notes after them.", "structure": {"cell": {"a": 3.865, "b": 5.033, "c": 6.613, "beta": 103.1}, "sites": [["Sc", "2a", 0.2044, 0, 0.3141], ["Se", "2a", 0.423, 0.2972, 0.9784], ["S", "2a", 0.2063, 0.4998, 0.4304]], "relaxed_in": "r²SCAN", "starting_structure": "a calculated one from the Alexandria database"}, "values": {"seebeck_coefficient_microvolt_per_K": null}, "ground_state": {"method": "r²SCAN", "program": "dft", "energy_above_hull_meV_per_atom": 119, "magnetic_order": "none"}, "notes_on_the_results": {"notes": ["The fit to HSE06's levels misses by more than our check allows. The interpolation misses further points near the edges by about 439 meV and puts a band edge 173 meV beyond every calculated level, which is more than our check allows. So the figures are only a guide, and aren't counted as this crystal's values.", "The bands are r²SCAN's, corrected by a fit to HSE06's own levels at 105 k-points. Near the edges the fit misses a point that is left out of it by about 35 meV, on average.", "The bands have an overlap of 0.02 eV, against an overlap of 0.09 eV in r²SCAN with spin–orbit coupling. A narrow gap or an overlap can change much with the method, and these results with it.", "Within 0.3 eV of their top, the valence bands have maxima at a point near k = (0.44, 0.47, −0.3) (4 valleys, in one spin–orbit branch), at a point near k = (0.44, 0.47, −0.2) (4 valleys, in one spin–orbit branch, 0.03 eV lower), at a point near k = (0.44, 0.47, −0.1) (4 valleys, in one spin–orbit branch, 0.04 eV lower), at a point near k = (0.38, 0.47, −0.1) (4 valleys, in one spin–orbit branch, 0.04 eV lower) and further off at other points. Here k is in the reciprocal axes of the conventional cell. Near the valence band's top the fit misses one of HSE06's own levels by 60 meV, so a valley there may be only the fit's, and the holes' masses and coefficients may be well off. Near the conduction band's bottom the fit misses one of HSE06's own levels by 78 meV. Valleys with a barrier of under 15 meV between them count as one. Where the coupling parts the spins, a valley that is named for a point may lie beside it.", "If the real crystal has a gap, even HSE06 may leave it too narrow or closed, since the structure was relaxed without one, which can move the bonds that set it.", "The undoped crystal's own electrons and holes change the coefficient by 10 μV/K or more up to 10¹⁹ per cm³ at 300 K, up to 10²⁰ at 600 K and up to 10²⁰ at 900 K, and the second set's often at heavier doping and lower temperature too. Those values hang on the overlap, and on giving electrons and holes the same relaxation time.", "The undoped values hang on the overlap, and the coefficient above all on the assumption that electrons and holes have the same relaxation time. At 600 and 900 K the two sets disagree even in its sign, so the bands alone don't settle it.", "The values without an axis are for grains of all orientations side by side. In so low a symmetry the axes are the conductivity's principal ones, which are found anew at each doping and temperature. It can conduct under 5% as well along the second and along the third as it does at best, so the coefficient there is of little use, and a few carriers of the other sign can set it.", "The highest power factor is sought among the dopings of 10¹⁷ to 10²¹ per cm³ that give the coefficient the carriers' own sign, and leave the Fermi level within 0.5 eV of the overlap. At 300 K its coefficient is under 100 μV/K in size, so the carriers' own conduction of heat would leave a poor thermoelectric.", "The remaining notes are on the crystal's structure and ground state.", "The ground state's bands, in r²SCAN, touch or overlap only slightly, and that functional can close a real gap."]}, "run_times": {"this_property": ["r²SCAN+SOC single point with band energies, 7 runs (6 atoms, 420 k-points): from 25 s (bands at 103 k-points) to 74 s (bands at 126 k-points) on 16 vCPUs (Intel Xeon), summing to 5.1 min.", "Gaussian-process model of a hybrid's correction to the bands, 5 runs: 1 to 2 s each on 4 vCPUs (AMD EPYC), summing to 8 s.", "HSE06+SOC single point with band energies, 4 runs (6 atoms, 40 k-points, light settings): from 77 s (bands at 20 k-points) to 2.3 min (bands at 28 k-points) on 16 vCPUs (Intel Xeon), summing to 7.0 min.", "BoltzTraP2, band interpolation and Boltzmann transport (6 atoms, 8 bands, 497 irreducible k-points): 9 s on 4 vCPUs (AMD EPYC).", "BoltzTraP2, band interpolation and search for valleys (6 atoms, 8 bands, 497 irreducible k-points): 7 s on 4 vCPUs (AMD EPYC).", "Together these used 3.3 vCPU-hours."]}}